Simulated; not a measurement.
{"formula": "Ba6Sn2OS", "space_group": "Fm-3m", "property": "Mössbauer parameters", "of": {"nucleus": "119Sn"}, "method": {"name": "r²SCAN+rVV10", "program": "dft", "known_error": "In our tests its isomer shifts missed 27 measured ones by 0.12 mm/s on average, and its splittings were typically a quarter off, and too large for tin(II)."}, "notes": ["The parameters are for atoms at rest. Velocities are for the γ ray of 23.87 keV.", "The isomer shift is against CaSnO₃ or SnO₂, from the density at the nucleus by a straight line that is fitted to the measured shifts of 27 sites. How well it ranks similar crystals hasn't been tested.", "The values leave out spin–orbit coupling."], "caution": "The crystal's structure or ground state is in some doubt; see the notes after the results.", "values": {"sites": {"Sn": {"isomer_shift_mm_per_s": 1.9, "quadrupole_splitting_mm_per_s": 0}}}, "structure": {"cell": {"a": 11.356}, "sites": [["Ba", "24e", 0.2374, 0, 0], ["Sn", "8c", 0.25, 0.25, 0.25], ["O", "4a", 0, 0, 0], ["S", "4b", 0.5, 0.5, 0.5]], "relaxed_in": "r²SCAN+rVV10", "starting_structure": "a calculated one from the Alexandria database"}, "ground_state": {"method": "r²SCAN+rVV10", "program": "dft", "energy_above_hull_meV_per_atom": 89, "magnetic_order": "none"}, "notes_on_the_results": {"notes": ["By Löwdin's projections, Sn's valence shell holds 1.47 s and 3.19 p electrons. These counts move charge from anions to cations, so they compare only between sites with like neighbours, and to about 0.03 electron. In a few test crystals an s electron was worth about +3.6 mm/s of shift, and a p electron −0.4.", "The remaining notes are on the crystal's structure and ground state.", "The ground state's bands, in r²SCAN+rVV10, touch or overlap only slightly, and that functional can close a real gap."]}, "run_times": {"this_property": ["r²SCAN+rVV10 single point with electric field gradients (10 atoms, 10×10×10 k-mesh): 10 s on 16 vCPUs (AMD EPYC).", "r²SCAN+rVV10 single point with electric field gradients (10 atoms, 8×8×8 k-mesh): 19 s on 4 vCPUs (AMD EPYC).", "r²SCAN+rVV10 single point (10 atoms, 6×6×6 k-mesh): 20 s on 4 vCPUs (AMD EPYC).", "Together these used 5.3 vCPU-minutes."]}}